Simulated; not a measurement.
{"subject": "A step of wet etching: the Si–O bond of Si(OH)₃–OGe(OH)₃, attacked in water by HF with H₃PO₄, with 3 further water molecules", "context": "The cluster is a free molecule that stands for one site of SiGe's oxide, with no lattice to hold it. The etchant is met in hot phosphoric acid with a fluoride. Clusters and etchants are crossed systematically, so this needn't be a workable etch, and one step's rate isn't a film's etch rate.", "cluster_smiles": "[OH][Ge]([OH])([OH])[O:2][Si:1](O)(O)O", "etchant_smiles": "[FH:3].OP(O)(O)=O", "numbered_atoms": "1 is the centre, 2 leaves it, and 3 or an atom like it attacks. Protons on N, O, S and halogens are free to move, so the names are of the starting forms.", "total_charge": 0, "method": {"search": "A learned potential (OrbMol-v2), with a correction for the solvent that we fitted to DFT, searched at random for the complexes, intermediates and saddles, with protons passing directly or by way of the other molecules. It kept only paths on which the named etchant breaks the named bond, though a water may bind the centre too, and which leave the cluster's other bonds whole. So an attack by another of the molecules, on another bond or on a capping group may be faster. Most of that search ran on a quicker network that we taught to copy the potential, which then refined the lowest. All structures are closed shells, so no path by way of radicals, or of the solid's own electrons and holes, was searched.", "structures_and_vibrations": "B3LYP-D4 in PySCF, in a C-PCM continuum of water with SMD's radii (but at least 2 Å for metals), then converged the lowest candidates, followed each saddle downhill to both its ends by relaxations in short steps, and gave the vibrations, by differences of its forces. Its basis is def2-SVP on H to F, and def2-TZVP on heavier atoms without the main groups' f functions, with diffuse functions on N, chalcogens and halogens. Every structure, vibration and energy here is from DFT or beyond. ", "energies": "Final energies are single points by PySCF, in the def2-TZVPD basis with density fitting, in SMD's continuum of water at 25 °C, with SMD18's radii for Br and I and at least 2 Å for each metal. Elements past Kr have def2's scalar-relativistic core potentials, and there is no other relativity, no spin–orbit coupling and no counterpoise correction. The second continuum is C-PCM, with 1.2 times the van der Waals radii (1.32 Å for H, and at least 2.4 Å for metals) and no surface tensions. The values in a vacuum are on the same structures. There most ions with two or more negative charges don't bind their last electrons, which only the basis holds in. CCSD(T) is a composite estimate of its basis limit in a vacuum, with ωB97M-V's solvation energy added: Hartree–Fock in quadruple zeta, MP2's correlation extrapolated from triple and quadruple zeta (both by PySCF), and Psi4's DLPNO-CCSD(T) less its local MP2 in triple zeta, with its normal cut-offs, but for a tight one on pairs and looser ones on triples. The bases are jun-cc-pV(n+d)Z for H, B to F and Al to Cl, cc-pwCVnZ for the d block, and aug-cc-pwCVnZ less its highest diffuse shell for the heavier p block, with core potentials from Cu on. The d block's outer cores and the heavier p block's d shells are correlated, and other cores are frozen. On 14 small reactions of ours, the local approximation was 0.014 eV (0.6% of their mean size) from canonical CCSD(T) on average, and at most 0.04 eV (3%), and bound every complex a little too weakly.", "charges_and_bond_orders": "Charges, Wiberg's bond orders (both in intrinsic atomic orbitals) and frontier levels are ωB97M-V's in SMD. Atoms are numbered by their lines in that point's own structure, and angles are in degrees.", "free_energies": "A free energy adds to each method's energy the zero-point and thermal terms of a rigid rotor and harmonic oscillator, with Grimme's free-rotor entropy for soft modes, at 1 mol/L. Each state is the lowest arrangement that was found for it, with no symmetry number or entropy of conformers, so values are for one bond. Changes of conformer and of hydrogen bonds, the moves of protons away from an intermediate's centre or within the reactants' and products' complexes, and a metal's uptake of water are all taken to be fast.", "barriers_and_rates": "The barrier is the largest rise in free energy along the path, from the separate reactants, their complex, or any intermediate that is reached before that rise's top. B3LYP-D4, with estimated thermal terms, judges which minima off the path are so reached. But where such a minimum seemed deep enough to raise the barrier, and its way in lay within about 30 kJ/mol of that top, ωB97M-V at 25 °C settles it for all methods. Every method's barrier is along the path that is lowest by ωB97M-V, which needn't be its own lowest. Rates are Eyring's, with no tunnelling or recrossing. The continuum is that of pure water at 25 °C at every temperature, which is a rough stand-in for a hot or concentrated bath, and its own entropy is counted in the energy. Bringing molecules together costs a gas's entropy here, so a barrier from the separate reactants probably grows too fast with temperature, by roughly 15 kJ/mol in 100 K, and these rates give no reliable activation energy."}, "known_errors": "These calculations missed their check against measurements, in every method. On 31 measured rates of molecules in water, ωB97M-V's barriers are 13 kJ/mol (17%) off on average, which is over a hundredfold in rate. It orders 49 of 53 clearly different pairs of molecules' rates rightly, but its differences are about as far off as the measured ones are large. Against 19 etch rates of Si, Ge and their compounds, each taken as one site's barrier, it's 27 kJ/mol (30%) off, and orders only 16 of 21 clear pairs rightly, so it doesn't predict selectivities. Its 22 activation energies are 30 kJ/mol (51%) too low on average. No molecule tested an oxidation, fluoride's attack on Si, or any bond of Si or Ge but Si–O, and nothing tested HfO₂, ZrO₂, a low-k film or any III–V compound but AlN. For Si–O bonds, ωB97M-V's barriers are 13 kJ/mol (19%) too high on average for four methylsiloxanes with H₃O⁺ and OH⁻, but 30 (30%) too low against six etch rates of silica. In our own tests, three new searches in place of the one, with an earlier and less thorough way of following them up, moved 102 barriers by 4 kJ/mol (6%) on average, 13 of them by over 10, and by at most 26. Converging and vibrating the structures again in a triple-zeta basis on every atom moved 21 smaller cases' barriers by 1.2 kJ/mol (1.4%) on average, and by at most 4. The forces leave out the grid's response. Adding it, on a finer grid, moved 34 structures' free energies by 0.3 kJ/mol on average (0.4% of a typical barrier), and by at most 3.", "separate_reactants": {"about": "The zero of every level is the cluster alone at 1 mol/L, and the etchant together with its waters at 1 mol/L, each in the continuum. That leaves out the coming together of HF and H₃PO₄ from a dilute bath, whose free energy is +3 kJ/mol by ωB97M-V at 1 mol/L, from three waters round each.", "cluster": {"centre": "Si2", "centre's_charge": 1.96, "centre's_neighbours": [{"atoms": "Si2–O5", "group": "O(Ge), which leaves", "length_ang": 1.628, "bond_order": 0.73, "charge": -0.99, "hydrogen_bonds_accepted": 0}, {"atoms": "Si2–O1", "group": "OH", "length_ang": 1.63, "bond_order": 0.76, "charge": -0.91, "hydrogen_bonds_accepted": 0, "angle_from_the_leaving_atom": 112}, {"atoms": "Si2–O3", "group": "OH", "length_ang": 1.63, "bond_order": 0.76, "charge": -0.91, "hydrogen_bonds_accepted": 0, "angle_from_the_leaving_atom": 112}, {"atoms": "Si2–O4", "group": "OH", "length_ang": 1.644, "bond_order": 0.72, "charge": -0.9, "hydrogen_bonds_accepted": 1, "angle_from_the_leaving_atom": 104}], "highest_filled_eV": -11.468, "lowest_empty_eV": 0.37}, "etchant_with_its_waters": {"molecules": "H₃PO₄ + HF + 3 H₂O", "highest_filled_eV": -11.449}}, "mechanism": "associative: the centre takes a new group, and the bond breaks afterwards", "lowest_path_found": [{"point": "the reactants' complex", "molecules": "GeSiH₆O₇ + H₂PO₄⁻ + HF + H₃O⁺ + 2 H₂O", "free_energy_at_25_C_kJ_per_mol": {"ωB97M-V": 19.0, "PBE0-D3(BJ)": 7.5, "r²SCAN-D4": 6.3, "LC-ωPBE-D3(BJ)": 17.1, "ωB97M-V in C-PCM": 25.1}, "energy_without_thermal_terms_by_ωB97M-V_kJ_per_mol": -59.4, "centre": "Si6", "centre's_charge": 1.95, "centre's_neighbours": [{"atoms": "Si6–O5", "group": "O(Ge), which leaves", "length_ang": 1.62, "bond_order": 0.74, "charge": -0.98, "hydrogen_bonds_accepted": 0}, {"atoms": "Si6–O7", "group": "OH", "length_ang": 1.64, "bond_order": 0.72, "charge": -0.89, "hydrogen_bonds_accepted": 1, "angle_from_the_leaving_atom": 113}, {"atoms": "Si6–O8", "group": "OH", "length_ang": 1.625, "bond_order": 0.78, "charge": -0.92, "hydrogen_bonds_accepted": 0, "angle_from_the_leaving_atom": 110}, {"atoms": "Si6–O9", "group": "OH", "length_ang": 1.641, "bond_order": 0.74, "charge": -0.89, "hydrogen_bonds_accepted": 1, "angle_from_the_leaving_atom": 105}]}, {"point": "saddle 1", "what": "Between the two ends of its descents, Si6–F10 forms and H25 moves from F10 to O16.", "unstable_mode_per_cm": "231i", "that_mode_mostly_changes": ["Si6–F10", "F10–H25", "O16–H25"], "free_energy_at_25_C_kJ_per_mol": {"ωB97M-V": 59.5, "PBE0-D3(BJ)": 53.1, "r²SCAN-D4": 41.8, "LC-ωPBE-D3(BJ)": 59.4, "ωB97M-V in C-PCM": 75.0}, "energy_without_thermal_terms_by_ωB97M-V_kJ_per_mol": -23.4, "centre": "Si6", "centre's_charge": 1.92, "centre's_neighbours": [{"atoms": "Si6–O5", "group": "O(Ge), which leaves", "length_ang": 1.639, "bond_order": 0.72, "charge": -0.98, "hydrogen_bonds_accepted": 0}, {"atoms": "Si6–O7", "group": "OH", "length_ang": 1.641, "bond_order": 0.77, "charge": -0.91, "hydrogen_bonds_accepted": 0, "angle_from_the_leaving_atom": 116}, {"atoms": "Si6–O8", "group": "OH", "length_ang": 1.654, "bond_order": 0.7, "charge": -0.87, "hydrogen_bonds_accepted": 1, "angle_from_the_leaving_atom": 115}, {"atoms": "Si6–O9", "group": "OH", "length_ang": 1.705, "bond_order": 0.61, "charge": -0.87, "hydrogen_bonds_accepted": 1, "angle_from_the_leaving_atom": 103}, {"atoms": "Si6–F10", "group": "F", "length_ang": 2.196, "bond_order": 0.21, "charge": -0.6, "hydrogen_bonds_accepted": 1, "angle_from_the_leaving_atom": 83}], "other_changing_bonds": [{"atoms": "F10–H25", "length_ang": 1.22, "bond_order": 0.33}, {"atoms": "O16–H25", "length_ang": 1.135, "bond_order": 0.49}]}, {"point": "intermediate 1", "what": "an adduct", "molecules": "GeSiH₆O₇F⁻ + H₃PO₄ + H₃O⁺ + 2 H₂O", "free_energy_at_25_C_kJ_per_mol": {"ωB97M-V": 30.5, "PBE0-D3(BJ)": 27.2, "r²SCAN-D4": 20.0, "LC-ωPBE-D3(BJ)": 30.6, "ωB97M-V in C-PCM": 39.0}, "energy_without_thermal_terms_by_ωB97M-V_kJ_per_mol": -60.6, "centre": "Si6", "centre's_charge": 1.92, "centre's_neighbours": [{"atoms": "Si6–O5", "group": "O(Ge), which leaves", "length_ang": 1.758, "bond_order": 0.51, "charge": -0.95, "hydrogen_bonds_accepted": 1}, {"atoms": "Si6–O7", "group": "OH", "length_ang": 1.698, "bond_order": 0.64, "charge": -0.85, "hydrogen_bonds_accepted": 1, "angle_from_the_leaving_atom": 89}, {"atoms": "Si6–O8", "group": "OH", "length_ang": 1.689, "bond_order": 0.66, "charge": -0.86, "hydrogen_bonds_accepted": 1, "angle_from_the_leaving_atom": 88}, {"atoms": "Si6–O9", "group": "OH", "length_ang": 1.676, "bond_order": 0.69, "charge": -0.9, "hydrogen_bonds_accepted": 1, "angle_from_the_leaving_atom": 91}, {"atoms": "Si6–F10", "group": "F", "length_ang": 1.718, "bond_order": 0.5, "charge": -0.65, "hydrogen_bonds_accepted": 0, "angle_from_the_leaving_atom": 178}]}, {"point": "saddle 2", "what": "Between the two ends of its descents, H25 moves from O11 to O5.", "unstable_mode_per_cm": "485i", "that_mode_mostly_changes": ["O11–H25", "O5–H25"], "free_energy_at_25_C_kJ_per_mol": {"ωB97M-V": 31.7, "PBE0-D3(BJ)": 27.7, "r²SCAN-D4": 18.6, "LC-ωPBE-D3(BJ)": 30.8, "ωB97M-V in C-PCM": 50.2}, "energy_without_thermal_terms_by_ωB97M-V_kJ_per_mol": -51.6, "centre": "Si6", "centre's_charge": 1.93, "centre's_neighbours": [{"atoms": "Si6–O5", "group": "OH(Ge), which leaves", "length_ang": 1.821, "bond_order": 0.44, "charge": -0.86, "hydrogen_bonds_accepted": 0}, {"atoms": "Si6–O7", "group": "OH", "length_ang": 1.673, "bond_order": 0.69, "charge": -0.87, "hydrogen_bonds_accepted": 1, "angle_from_the_leaving_atom": 88}, {"atoms": "Si6–O8", "group": "OH", "length_ang": 1.681, "bond_order": 0.67, "charge": -0.87, "hydrogen_bonds_accepted": 1, "angle_from_the_leaving_atom": 88}, {"atoms": "Si6–O9", "group": "OH", "length_ang": 1.674, "bond_order": 0.68, "charge": -0.89, "hydrogen_bonds_accepted": 0, "angle_from_the_leaving_atom": 85}, {"atoms": "Si6–F10", "group": "F", "length_ang": 1.7, "bond_order": 0.52, "charge": -0.64, "hydrogen_bonds_accepted": 0, "angle_from_the_leaving_atom": 178}], "other_changing_bonds": [{"atoms": "O5–H25", "length_ang": 1.166, "bond_order": 0.45}, {"atoms": "O11–H25", "length_ang": 1.248, "bond_order": 0.38}]}, {"point": "intermediate 2", "what": "an adduct", "molecules": "GeSiH₇O₇F + H₃PO₄ + 3 H₂O", "free_energy_at_25_C_kJ_per_mol": {"ωB97M-V": 18.5, "PBE0-D3(BJ)": 16.8, "r²SCAN-D4": 9.4, "LC-ωPBE-D3(BJ)": 20.8, "ωB97M-V in C-PCM": 22.8}, "energy_without_thermal_terms_by_ωB97M-V_kJ_per_mol": -66.5, "centre": "Si6", "centre's_charge": 1.94, "centre's_neighbours": [{"atoms": "Si6–O5", "group": "OH(Ge), which leaves", "length_ang": 1.923, "bond_order": 0.38, "charge": -0.81, "hydrogen_bonds_accepted": 0}, {"atoms": "Si6–O7", "group": "OH", "length_ang": 1.678, "bond_order": 0.67, "charge": -0.86, "hydrogen_bonds_accepted": 1, "angle_from_the_leaving_atom": 86}, {"atoms": "Si6–O8", "group": "OH", "length_ang": 1.662, "bond_order": 0.71, "charge": -0.88, "hydrogen_bonds_accepted": 1, "angle_from_the_leaving_atom": 88}, {"atoms": "Si6–O9", "group": "OH", "length_ang": 1.662, "bond_order": 0.71, "charge": -0.88, "hydrogen_bonds_accepted": 1, "angle_from_the_leaving_atom": 86}, {"atoms": "Si6–F10", "group": "F", "length_ang": 1.677, "bond_order": 0.54, "charge": -0.63, "hydrogen_bonds_accepted": 0, "angle_from_the_leaving_atom": 179}]}, {"point": "saddle 3", "what": "Between the two ends of its descents, Si6–O5 breaks.", "unstable_mode_per_cm": "133i", "that_mode_mostly_changes": ["O5–Si6"], "free_energy_at_25_C_kJ_per_mol": {"ωB97M-V": 23.8, "PBE0-D3(BJ)": 24.1, "r²SCAN-D4": 17.6, "LC-ωPBE-D3(BJ)": 29.1, "ωB97M-V in C-PCM": 28.0}, "energy_without_thermal_terms_by_ωB97M-V_kJ_per_mol": -55.9, "centre": "Si6", "centre's_charge": 1.97, "centre's_neighbours": [{"atoms": "Si6–O5", "group": "OH(Ge), which leaves", "length_ang": 2.288, "bond_order": 0.21, "charge": -0.83, "hydrogen_bonds_accepted": 0}, {"atoms": "Si6–O7", "group": "OH", "length_ang": 1.656, "bond_order": 0.7, "charge": -0.86, "hydrogen_bonds_accepted": 1, "angle_from_the_leaving_atom": 81}, {"atoms": "Si6–O8", "group": "OH", "length_ang": 1.64, "bond_order": 0.74, "charge": -0.87, "hydrogen_bonds_accepted": 1, "angle_from_the_leaving_atom": 82}, {"atoms": "Si6–O9", "group": "OH", "length_ang": 1.642, "bond_order": 0.74, "charge": -0.88, "hydrogen_bonds_accepted": 1, "angle_from_the_leaving_atom": 81}, {"atoms": "Si6–F10", "group": "F", "length_ang": 1.637, "bond_order": 0.58, "charge": -0.61, "hydrogen_bonds_accepted": 0, "angle_from_the_leaving_atom": 179}]}, {"point": "the products' complex", "molecules": "GeH₄O₄ + SiH₃O₃F + H₃PO₄ + 3 H₂O", "free_energy_at_25_C_kJ_per_mol": {"ωB97M-V": -5.2, "PBE0-D3(BJ)": -14.0, "r²SCAN-D4": -17.6, "LC-ωPBE-D3(BJ)": -3.3, "ωB97M-V in C-PCM": 7.1}, "energy_without_thermal_terms_by_ωB97M-V_kJ_per_mol": -82.3, "centre": "Si6", "centre's_charge": 2.0, "centre's_neighbours": [{"atoms": "Si6–O5", "group": "OH(Ge), which leaves", "length_ang": 3.951, "bond_order": 0, "charge": -0.84, "hydrogen_bonds_accepted": 1}, {"atoms": "Si6–O7", "group": "OH", "length_ang": 1.611, "bond_order": 0.81, "charge": -0.94, "hydrogen_bonds_accepted": 0}, {"atoms": "Si6–O8", "group": "OH", "length_ang": 1.628, "bond_order": 0.75, "charge": -0.91, "hydrogen_bonds_accepted": 1}, {"atoms": "Si6–O9", "group": "OH", "length_ang": 1.636, "bond_order": 0.73, "charge": -0.9, "hydrogen_bonds_accepted": 1}, {"atoms": "Si6–F10", "group": "F", "length_ang": 1.605, "bond_order": 0.63, "charge": -0.59, "hydrogen_bonds_accepted": 0}]}], "barrier": {"at_25_C_kJ_per_mol": {"ωB97M-V": 59.5, "PBE0-D3(BJ)": 53.1, "r²SCAN-D4": 41.8, "LC-ωPBE-D3(BJ)": 59.4, "ωB97M-V in C-PCM": 75.0}, "range_over_the_methods_kJ_per_mol": 33.2, "that_range_as_percent_of_ωB97M-V's_barrier": 56, "by_ωB97M-V_it_runs": "from the separate reactants to saddle 1", "its_parts_by_ωB97M-V_kJ_per_mol": {"energy_in_a_vacuum": -91.7, "the_continuum": 68.4, "zero_point_energy": 14.9, "thermal_enthalpy": -8.3, "minus_T_times_entropy": 76.3}, "the_same_rise_by_the_structures'_B3LYP-D4_kJ_per_mol": 39.8}, "rates": [{"celsius": 25, "barrier_by_ωB97M-V_kJ_per_mol": 59.5, "log10_of_the_rate_per_second_with_1_mol_per_L_of_etchant_with_its_parts_together": {"ωB97M-V": 2.4, "PBE0-D3(BJ)": 3.5, "r²SCAN-D4": 5.5, "LC-ωPBE-D3(BJ)": 2.4, "ωB97M-V in C-PCM": -0.3}}, {"celsius": 80, "barrier_by_ωB97M-V_kJ_per_mol": 73.6, "log10_of_the_rate_per_second_with_1_mol_per_L_of_etchant_with_its_parts_together": {"ωB97M-V": 2.0, "PBE0-D3(BJ)": 2.9, "r²SCAN-D4": 4.6, "LC-ωPBE-D3(BJ)": 2.0, "ωB97M-V in C-PCM": -0.3}}, {"celsius": 160, "barrier_by_ωB97M-V_kJ_per_mol": 94.5, "log10_of_the_rate_per_second_with_1_mol_per_L_of_etchant_with_its_parts_together": {"ωB97M-V": 1.6, "PBE0-D3(BJ)": 2.3, "r²SCAN-D4": 3.7, "LC-ωPBE-D3(BJ)": 1.6, "ωB97M-V in C-PCM": -0.3}}], "another_path": {"mechanism": "associative: the centre takes a new group, and the bond breaks afterwards", "points": ["the reactants' complex", {"point": "saddle 4", "what": "Between the two ends of its descents, Si6–F10 forms, H25 moves from F10 to O16, H26 moves from O18 to O9 and H30 moves from O16 to O15.", "unstable_mode_per_cm": "229i", "that_mode_mostly_changes": ["Si6–F10", "F10–H25", "O16–H25"], "free_energy_at_25_C_kJ_per_mol": {"ωB97M-V": 65.4, "PBE0-D3(BJ)": 59.4, "r²SCAN-D4": 49.0, "LC-ωPBE-D3(BJ)": 64.4, "ωB97M-V in C-PCM": 82.4}, "energy_without_thermal_terms_by_ωB97M-V_kJ_per_mol": -13.4, "centre": "Si6", "centre's_charge": 1.92, "centre's_neighbours": [{"atoms": "Si6–O5", "group": "O(Ge), which leaves", "length_ang": 1.639, "bond_order": 0.72, "charge": -0.98, "hydrogen_bonds_accepted": 0}, {"atoms": "Si6–O7", "group": "OH", "length_ang": 1.64, "bond_order": 0.77, "charge": -0.91, "hydrogen_bonds_accepted": 0, "angle_from_the_leaving_atom": 116}, {"atoms": "Si6–O8", "group": "OH", "length_ang": 1.651, "bond_order": 0.71, "charge": -0.87, "hydrogen_bonds_accepted": 1, "angle_from_the_leaving_atom": 114}, {"atoms": "Si6–O9", "group": "OH", "length_ang": 1.706, "bond_order": 0.61, "charge": -0.86, "hydrogen_bonds_accepted": 1, "angle_from_the_leaving_atom": 103}, {"atoms": "Si6–F10", "group": "F", "length_ang": 2.209, "bond_order": 0.21, "charge": -0.6, "hydrogen_bonds_accepted": 1, "angle_from_the_leaving_atom": 83}], "other_changing_bonds": [{"atoms": "O9–H26", "length_ang": 1.523, "bond_order": 0.19}, {"atoms": "F10–H25", "length_ang": 1.221, "bond_order": 0.33}, {"atoms": "O15–H30", "length_ang": 1.502, "bond_order": 0.19}, {"atoms": "O16–H25", "length_ang": 1.133, "bond_order": 0.49}, {"atoms": "O16–H30", "length_ang": 1.032, "bond_order": 0.64}, {"atoms": "O18–H26", "length_ang": 1.032, "bond_order": 0.64}]}, {"point": "intermediate 3", "what": "an adduct", "molecules": "GeSiH₇O₇F + H₂PO₄⁻ + H₃O⁺ + 2 H₂O", "free_energy_at_25_C_kJ_per_mol": {"ωB97M-V": 19.7, "PBE0-D3(BJ)": 20.7, "r²SCAN-D4": 9.3, "LC-ωPBE-D3(BJ)": 23.1, "ωB97M-V in C-PCM": 29.3}, "energy_without_thermal_terms_by_ωB97M-V_kJ_per_mol": -74.7, "centre": "Si6", "centre's_charge": 1.92, "centre's_neighbours": [{"atoms": "Si6–O5", "group": "O(Ge), which leaves", "length_ang": 1.673, "bond_order": 0.66, "charge": -0.97, "hydrogen_bonds_accepted": 1}, {"atoms": "Si6–O7", "group": "OH", "length_ang": 1.66, "bond_order": 0.71, "charge": -0.9, "hydrogen_bonds_accepted": 1, "angle_from_the_leaving_atom": 116}, {"atoms": "Si6–O8", "group": "OH₂", "length_ang": 1.891, "bond_order": 0.39, "charge": -0.69, "hydrogen_bonds_accepted": 0, "angle_from_the_leaving_atom": 87}, {"atoms": "Si6–O9", "group": "OH", "length_ang": 1.654, "bond_order": 0.74, "charge": -0.91, "hydrogen_bonds_accepted": 0, "angle_from_the_leaving_atom": 122}, {"atoms": "Si6–F10", "group": "F", "length_ang": 1.715, "bond_order": 0.49, "charge": -0.62, "hydrogen_bonds_accepted": 0, "angle_from_the_leaving_atom": 92}]}, {"point": "saddle 5", "what": "Between the two ends of its descents, H27 moves from O9 to O13.", "unstable_mode_per_cm": "525i", "that_mode_mostly_changes": ["O13–H27", "O9–H27"], "free_energy_at_25_C_kJ_per_mol": {"ωB97M-V": 38.7, "PBE0-D3(BJ)": 32.0, "r²SCAN-D4": 21.9, "LC-ωPBE-D3(BJ)": 36.8, "ωB97M-V in C-PCM": 48.4}, "energy_without_thermal_terms_by_ωB97M-V_kJ_per_mol": -38.5, "centre": "Si6", "centre's_charge": 1.91, "centre's_neighbours": [{"atoms": "Si6–O5", "group": "O(Ge), which leaves", "length_ang": 1.673, "bond_order": 0.67, "charge": -0.98, "hydrogen_bonds_accepted": 0}, {"atoms": "Si6–O7", "group": "OH", "length_ang": 1.669, "bond_order": 0.73, "charge": -0.91, "hydrogen_bonds_accepted": 0, "angle_from_the_leaving_atom": 119}, {"atoms": "Si6–O8", "group": "OH", "length_ang": 1.748, "bond_order": 0.57, "charge": -0.91, "hydrogen_bonds_accepted": 1, "angle_from_the_leaving_atom": 97}, {"atoms": "Si6–O9", "group": "OH₂", "length_ang": 1.722, "bond_order": 0.58, "charge": -0.77, "hydrogen_bonds_accepted": 0, "angle_from_the_leaving_atom": 115}, {"atoms": "Si6–F10", "group": "F", "length_ang": 1.746, "bond_order": 0.46, "charge": -0.62, "hydrogen_bonds_accepted": 1, "angle_from_the_leaving_atom": 89}], "other_changing_bonds": [{"atoms": "O9–H27", "length_ang": 1.191, "bond_order": 0.42}, {"atoms": "O13–H27", "length_ang": 1.211, "bond_order": 0.41}]}, "intermediate 1", "saddle 2", "intermediate 2", "saddle 3", "the products' complex"], "barrier_at_25_C_kJ_per_mol": {"ωB97M-V": 65.4, "PBE0-D3(BJ)": 59.4, "r²SCAN-D4": 49.0, "LC-ωPBE-D3(BJ)": 64.4, "ωB97M-V in C-PCM": 82.4}}, "net_reaction": {"about": "That bond's reaction with the neutral reagent, between separate molecules in the continuum with no explicit water, each at 1 mol/L but for water, which is pure. Against eight measured equilibria, ωB97M-V's net reactions are 28 kJ/mol (109%) too favourable for the four in which HF replaces a borate's OH, and 6 (47%) off on average for the rest. Against the NBS tables (Wagman et al., J. Phys. Chem. Ref. Data 11, Suppl. 2, 1982), ωB97M-V in SMD hydrates a lone HF 14 kJ/mol (43%) too weakly, and a water 4 kJ/mol (16%) too strongly, which by itself makes the side with HF too high.", "smiles": "F + O[Si](O)(O)[O][Ge]([OH])([OH])[OH] >> O[Si](O)(O)F + [OH][Ge]([OH])([OH])[OH]", "free_energy_at_25_C_kJ_per_mol": {"ωB97M-V": -38.8, "PBE0-D3(BJ)": -37.1, "r²SCAN-D4": -41.7, "LC-ωPBE-D3(BJ)": -36.3, "CCSD(T)": -39.4, "ωB97M-V in C-PCM": -31.8}, "energy_without_thermal_terms_by_ωB97M-V_kJ_per_mol": -24.8}, "starts_in_the_search": 10352, "series": ["Si(OH)₃ bound to a glass's dopant through O, in which what changes is the group that leaves", "Si(OH)₃–OGe(OH)₃ with each etchant"], "structures_ang": {"the separate cluster": ["O -1.145 -2.128 1.413", "Si -1.057 -1.070 0.176", "O -1.790 -1.889 -1.027", "O -1.764 0.378 0.505", "O 0.479 -0.674 -0.190", "Ge 1.446 0.813 -0.302", "O 2.186 0.956 -1.899", "O 0.400 2.188 0.100", "O 2.875 0.705 0.730", "H -0.761 -1.883 2.269", "H -1.854 -1.479 -1.903", "H -2.700 0.430 0.749", "H 1.532 1.091 -2.604", "H -0.502 1.864 0.307", "H 2.654 0.698 1.676"], "the reactants' complex": ["O 1.901 3.248 -1.365", "Ge 1.105 1.677 -1.185", "O 0.206 1.254 -2.632", "O 2.293 0.387 -0.851", "O 0.053 1.901 0.205", "Si -0.623 1.244 1.522", "O -0.810 -0.382 1.402", "O -2.090 1.899 1.769", "O 0.400 1.599 2.756", "F -3.370 1.627 -0.620", "O -0.823 -2.152 -2.081", "P -2.077 -1.446 -1.659", "O -2.453 -1.716 -0.145", "O -3.263 -2.153 -2.452", "O -2.084 0.057 -1.910", "O 2.820 0.311 1.827", "O 1.340 -1.968 1.604", "O 1.434 -2.054 -0.999", "H 2.515 3.274 -2.117", "H -0.646 0.788 -2.406", "H 2.601 0.409 0.094", "H -0.033 -0.991 1.522", "H -2.690 1.878 0.991", "H 0.193 1.288 3.650", "H -2.837 0.944 -1.170", "H 0.477 -2.079 -1.421", "H -1.873 -1.205 0.497", "H -4.135 -1.734 -2.341", "H 3.692 0.493 2.211", "H 2.185 0.887 2.302", "H 1.419 -2.688 2.248", "H 2.034 -1.298 1.819", "H 1.357 -2.199 -0.003", "H 1.781 -1.101 -1.062"], "saddle 1": ["O 2.793 2.503 -0.951", "Ge 1.467 1.345 -1.070", "O 0.848 1.262 -2.721", "O 2.218 -0.207 -0.617", "O 0.137 1.792 0.002", "Si -0.498 1.378 1.455", "O -1.219 2.588 2.297", "O -1.030 -0.184 1.568", "O 0.876 1.217 2.451", "F -2.400 1.540 0.370", "O 0.427 -2.162 -0.926", "P -0.931 -1.890 -1.524", "O -2.007 -1.683 -0.376", "O -1.487 -3.171 -2.299", "O -1.002 -0.754 -2.520", "O -2.551 1.199 -1.955", "O 0.705 -2.386 1.756", "O 2.548 -0.632 1.903", "H 2.493 3.427 -0.947", "H 0.198 0.517 -2.780", "H 1.586 -0.968 -0.787", "H -2.056 2.892 1.916", "H -0.415 -0.852 1.937", "H 1.284 2.041 2.757", "H -2.457 1.373 -0.838", "H 1.953 0.144 2.224", "H -1.700 -1.068 0.357", "H -1.421 -4.004 -1.802", "H -2.199 1.978 -2.418", "H -1.951 0.406 -2.208", "H 0.580 -2.460 0.773", "H 0.695 -3.283 2.121", "H 2.597 -0.458 0.899", "H 1.919 -1.441 1.954"], "intermediate 1": ["O -0.907 -0.424 3.250", "Ge -0.569 0.380 1.713", "O 0.518 1.798 1.886", "O -2.127 0.858 1.025", "O 0.276 -0.654 0.574", "Si 1.635 -1.750 0.779", "O 2.596 -0.652 -0.089", "O 0.760 -2.917 -0.073", "O 1.510 -1.625 2.446", "F 2.972 -2.821 0.910", "O -0.615 -0.519 -1.809", "P -1.942 -1.376 -1.861", "O -1.611 -2.714 -1.099", "O -2.437 -1.586 -3.235", "O -3.027 -0.617 -1.002", "O -1.857 3.094 -0.373", "O 0.144 2.108 -2.038", "O 2.005 1.820 -0.267", "H -0.159 -1.036 3.411", "H 0.125 2.571 2.322", "H -2.061 1.726 0.518", "H 3.519 -0.914 -0.221", "H -0.683 -2.802 -0.689", "H 2.169 -2.126 2.947", "H -0.193 -0.514 -0.872", "H 1.482 1.962 0.585", "H -0.199 1.201 -2.199", "H -1.179 2.844 -1.042", "H -2.651 3.314 -0.884", "H 1.229 -3.746 -0.249", "H -2.696 -0.128 -0.188", "H 1.329 1.945 -1.024", "H 2.277 0.822 -0.247", "H 0.367 2.480 -2.906"], "saddle 2": ["O -0.906 -0.989 3.027", "Ge -0.545 0.198 1.778", "O 0.381 1.636 2.301", "O -2.150 0.772 1.296", "O 0.218 -0.456 0.292", "Si 1.610 -1.630 0.352", "O 2.312 -0.782 -0.907", "O 0.519 -2.851 -0.029", "O 1.785 -1.123 1.938", "F 2.910 -2.720 0.463", "O -1.130 -0.235 -1.697", "P -2.304 -1.237 -1.775", "O -1.727 -2.675 -1.429", "O -3.048 -1.291 -3.056", "O -3.321 -0.871 -0.597", "O -1.625 2.337 -0.918", "O 0.635 3.075 0.068", "O 2.399 1.885 -1.266", "H -0.101 -1.479 3.270", "H 1.255 1.397 2.658", "H -2.094 1.502 0.635", "H 3.149 -1.154 -1.224", "H -0.900 -2.712 -0.860", "H 2.457 -1.569 2.472", "H -0.409 -0.341 -0.684", "H 2.277 2.041 -2.215", "H -0.262 2.855 -0.368", "H -1.508 1.480 -1.399", "H -2.172 2.911 -1.476", "H 0.911 -3.731 -0.129", "H -2.931 -0.354 0.154", "H 0.611 2.627 0.966", "H 2.330 0.900 -1.144", "H 1.373 2.581 -0.497"], "intermediate 2": ["O -0.470 2.343 1.306", "Ge -0.110 0.870 2.233", "O -1.612 0.334 2.959", "O 1.138 1.103 3.448", "O 0.513 -0.416 1.100", "Si 2.306 -0.908 0.606", "O 2.310 0.501 -0.307", "O 1.679 -2.272 -0.107", "O 2.639 -0.825 2.232", "F 3.870 -1.320 0.166", "O -1.078 -0.591 -0.845", "P -0.864 0.344 -2.005", "O 0.299 1.359 -1.716", "O -2.098 1.221 -2.356", "O -0.563 -0.423 -3.332", "O 1.349 -2.122 -2.934", "O -2.893 2.320 -0.180", "O -3.230 -0.235 0.857", "H 0.271 2.623 0.741", "H -2.286 0.105 2.262", "H 1.080 1.028 -1.165", "H 3.135 0.662 -0.791", "H 0.773 -2.525 0.123", "H 3.565 -0.995 2.467", "H -0.152 -0.528 0.318", "H 1.859 0.457 3.258", "H -2.057 2.448 0.323", "H -2.459 1.727 -1.528", "H 1.166 -3.019 -3.256", "H 1.489 -2.217 -1.965", "H 0.174 -1.127 -3.222", "H -3.281 1.521 0.240", "H -2.556 -0.514 0.194", "H -3.904 -0.930 0.876"], "saddle 3": ["O 1.256 0.058 3.749", "Ge 0.046 0.321 2.490", "O 0.010 1.990 1.877", "O -1.533 -0.012 3.190", "O 0.477 -0.801 1.153", "Si 2.602 -1.025 0.335", "O 2.283 0.520 -0.167", "O 1.896 -2.241 -0.509", "O 2.909 -1.237 1.934", "F 4.110 -1.190 -0.282", "O -1.266 -0.518 -0.801", "P -0.980 0.485 -1.880", "O 0.161 1.482 -1.444", "O -2.180 1.389 -2.278", "O -0.592 -0.165 -3.245", "O 1.395 -1.789 -3.227", "O -3.458 2.414 -0.311", "O -3.206 0.058 1.046", "H 2.012 -0.419 3.340", "H 0.706 2.140 1.214", "H 0.932 1.089 -0.941", "H 3.034 0.981 -0.576", "H 1.029 -2.556 -0.211", "H 3.840 -1.379 2.172", "H -0.187 -0.720 0.404", "H -2.234 0.017 2.486", "H -3.523 1.622 0.280", "H -2.701 1.831 -1.507", "H 2.187 -1.382 -3.612", "H 1.632 -1.985 -2.292", "H 0.210 -0.806 -3.231", "H -4.371 2.650 -0.538", "H -3.938 -0.577 1.020", "H -2.559 -0.245 0.362"], "the products' complex": ["O 0.930 1.271 2.292", "Ge -0.826 1.307 1.940", "O -1.165 2.562 0.722", "O -1.815 1.607 3.369", "O -1.271 -0.317 1.424", "Si 2.323 -1.430 0.220", "O 2.343 -1.991 1.729", "O 1.301 -2.203 -0.785", "O 2.060 0.183 0.138", "F 3.789 -1.705 -0.375", "O -0.940 -0.801 -1.226", "P -0.688 0.332 -2.177", "O 0.318 1.372 -1.523", "O -1.929 1.161 -2.593", "O -0.119 -0.120 -3.556", "O 1.649 -1.981 -3.542", "O -3.422 2.136 -0.783", "O -0.042 -2.369 2.792", "H 1.280 2.130 2.584", "H -0.595 2.436 -0.065", "H 1.023 0.946 -0.952", "H 1.465 -2.154 2.191", "H 0.406 -1.786 -0.919", "H 1.780 0.640 0.978", "H -1.159 -0.477 0.448", "H -1.601 2.443 3.816", "H -2.740 2.348 -0.101", "H -2.550 1.527 -1.851", "H 2.535 -1.661 -3.774", "H 1.693 -2.199 -2.584", "H 0.609 -0.845 -3.555", "H -3.992 1.464 -0.377", "H -0.558 -1.650 2.353", "H -0.090 -2.174 3.740"], "saddle 4": ["O 2.800 2.522 -1.020", "Ge 1.471 1.367 -1.152", "O 0.866 1.280 -2.807", "O 2.209 -0.182 -0.671", "O 0.124 1.821 -0.098", "Si -0.458 1.401 1.376", "O -1.216 2.587 2.220", "O -0.909 -0.183 1.498", "O 0.943 1.320 2.345", "F -2.404 1.480 0.335", "O 0.563 -2.136 -1.235", "P -0.843 -1.863 -1.688", "O -1.826 -1.723 -0.447", "O -1.458 -3.119 -2.465", "O -1.022 -0.687 -2.627", "O -2.611 1.180 -1.991", "O 0.761 -2.257 2.321", "O 2.627 -0.509 1.828", "H 2.510 3.447 -1.092", "H 0.185 0.560 -2.864", "H 1.605 -0.958 -0.908", "H -2.075 2.843 1.850", "H -0.303 -0.814 1.947", "H 1.319 2.166 2.634", "H -2.512 1.321 -0.871", "H 2.037 0.282 2.127", "H -1.504 -1.101 0.272", "H -1.328 -3.972 -2.017", "H -3.526 0.923 -2.194", "H -2.002 0.395 -2.271", "H 0.627 -2.939 1.641", "H 0.718 -2.721 3.173", "H 2.584 -0.426 0.804", "H 2.047 -1.307 2.049"], "intermediate 3": ["O 1.276 0.022 -3.503", "Ge 0.702 0.586 -1.930", "O 1.547 2.102 -1.644", "O -1.041 0.975 -1.904", "O 1.101 -0.527 -0.589", "Si 0.310 -1.972 -0.298", "O -1.259 -1.857 0.234", "O 0.903 -1.805 1.490", "O 1.105 -3.422 -0.278", "F -0.139 -2.120 -1.947", "O 2.425 2.297 3.098", "P 1.624 1.542 1.948", "O 2.788 0.802 1.143", "O 0.751 0.514 2.623", "O 0.933 2.535 1.040", "O -2.898 -1.022 -1.835", "O -1.518 2.163 0.387", "O -1.882 0.221 1.950", "H 0.965 -0.880 -3.690", "H 1.403 2.395 -0.711", "H -1.678 0.217 -1.975", "H -1.916 -1.727 -0.487", "H 0.662 -2.517 2.105", "H 1.033 -3.927 -1.101", "H -1.773 1.364 1.018", "H 2.887 3.104 2.813", "H 2.402 0.223 0.441", "H 0.811 -0.915 1.974", "H -3.008 -1.588 -2.616", "H -3.787 -0.690 -1.631", "H -1.434 1.758 -0.536", "H -0.551 2.382 0.661", "H -1.745 -0.573 1.378", "H -0.998 0.344 2.372"], "saddle 5": ["O 2.607 0.647 -0.005", "Ge 1.466 1.709 -0.905", "O 2.148 3.309 -1.236", "O 1.036 0.950 -2.435", "O 0.081 1.977 0.141", "Si -0.384 1.317 1.606", "O -0.730 2.332 2.885", "O 1.224 1.027 2.225", "O -0.625 -0.387 1.580", "F -2.048 1.420 1.087", "O -0.024 -1.461 -1.790", "P -1.489 -1.697 -1.513", "O -1.903 -1.601 -0.051", "O -1.921 -3.165 -1.947", "O -2.377 -0.761 -2.407", "O -2.652 1.646 -1.536", "O 1.231 -2.286 2.128", "O 2.003 -1.842 -0.341", "H 2.319 0.724 0.951", "H 2.827 3.292 -1.930", "H 0.611 0.066 -2.277", "H -1.627 2.694 2.876", "H 1.572 1.753 2.762", "H 0.110 -0.979 1.878", "H -2.428 1.618 -0.577", "H 1.140 -1.764 -0.912", "H -1.270 -0.965 0.763", "H -1.662 -3.417 -2.850", "H -2.483 0.202 -2.076", "H -3.582 1.915 -1.574", "H 0.835 -3.144 2.352", "H 1.932 -2.138 2.784", "H 1.727 -2.111 0.591", "H 2.337 -0.880 -0.249"]}, "run_times": ["search by a learned potential (OrbMol-v2) plus a model of solvation (34 atoms): 727 s on 32 vCPUs (AMD EPYC).", "convergence of saddles, with the descents to their ends, by B3LYP-D4 in C-PCM water, in PySCF, 5 runs (34 atoms): 1,288 to 2,764 s each on 16 vCPUs (AMD EPYC, Intel Xeon).", "relaxation of the lowest candidates by B3LYP-D4 in C-PCM water, in PySCF, 6 runs (34 atoms): 123 to 1,553 s each on 16 vCPUs (AMD EPYC, Intel Xeon).", "vibrations by B3LYP-D4 in C-PCM water, in PySCF, 20 runs (34 atoms): 812 to 1,661 s each on 32 vCPUs (AMD EPYC, Intel Xeon).", "def2-TZVPD single points in PySCF, in four functionals in SMD water, and in ωB97M-V also in C-PCM and a vacuum, 11 runs (34 atoms): 738 to 1,274 s each on 16 vCPUs (AMD EPYC, Intel Xeon).", "search by a learned potential (OrbMol-v2) plus a model of solvation, 2 runs (15 to 19 atoms): 124 to 689 s each on 16 vCPUs (AMD EPYC, Intel Xeon).", "relaxation of the lowest candidates by B3LYP-D4 in C-PCM water, in PySCF, 2 runs (15 to 19 atoms): 271 to 320 s each on 8 vCPUs (AMD EPYC).", "vibrations by B3LYP-D4 in C-PCM water, in PySCF, 2 runs (15 to 19 atoms): 193 to 299 s each on 16 vCPUs (AMD EPYC).", "search by a learned potential (OrbMol-v2) plus a model of solvation, 3 runs (2 to 9 atoms): 11 to 198 s each on 4 vCPUs (AMD EPYC, Intel Xeon).", "relaxation of the lowest candidates by B3LYP-D4 in C-PCM water, in PySCF, 3 runs (2 to 9 atoms): 12 to 86 s each on 4 vCPUs (AMD EPYC, Intel Xeon).", "vibrations by B3LYP-D4 in C-PCM water, in PySCF, 3 runs (2 to 9 atoms): 7 to 126 s each on 4 vCPUs (AMD EPYC).", "def2-TZVPD single points in PySCF, in four functionals in SMD water, and in ωB97M-V also in C-PCM and a vacuum, 5 runs (2 to 19 atoms): 11 to 360 s each on 4 vCPUs (AMD EPYC, Intel Xeon)."]}